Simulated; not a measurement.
{"formula": "Lu2Co3Si5", "space_group": "C2/c", "property": "magnetic ground state among collinear orders", "method": {"name": "r²SCAN", "program": "dft", "known_error": "On metals of V to Ni other than oxides and halides in our tests, it told rightly whether a magnet has a net moment or is an antiferromagnet in 82 of 96, made strong magnets' net moments 14% too large on average, and gave moments to 13 of 22 that have no magnetic order. Its competing phases and elements may have used any of our builds. Put on one zero, their energies agreed within 0.13 meV per atom in nine of ten, but about one magnetic run in fifty ended in another state."}, "notes": ["The moments are spins alone, and a site's is that within a sphere whose radius is about 0.4 of its atom's shortest bond.", "A label such as Co1 counts that element's sites, in the structure's order.", "Plain r²SCAN's moments in the antiferromagnetic metals that we tested were about right where the measured ones are large, but 1 to 2 μB too high where those are about 2 μB or less. Plain r²SCAN also gives moments, small or large, to many metals that have no magnetic order."], "caution": "Some of these results are doubtful; see the notes after them.", "values": {"magnetic_order": "antiferromagnetic", "kind_of_order_is_decided_in_this_method": false, "net_moment_μB_per_formula_unit": 0.0, "site_moments_μB": {"Co1": [0.56, -0.56], "Co2": [0.08, -0.08]}, "list_of_orders": [{"order": "the ground state's order (spins opposed in none of the Co1–Co1 pairs at 2.70 Å and all at 7.23 Å)", "energy_meV_per_magnetic_atom": -2.3}, {"order": "parallel spins", "energy_meV_per_magnetic_atom": 0}, {"order": "spins opposed in none of the Co1–Co1 pairs at 2.70 Å and half at 7.23 Å", "energy_meV_per_magnetic_atom": 0.9}, {"order": "spins opposed in half of the Co1–Co1 pairs at 2.70 Å and half at 7.23 Å (0.3 μB on Co)", "energy_meV_per_magnetic_atom": 35}]}, "structure": {"cell": {"a": 10.532, "b": 11.245, "c": 5.4, "beta": 118.29}, "sites": [["Lu", "8f", 0.2326, 0.1375, 0.2354], ["Co", "4e", 0, 0.5035, 0.25], ["Co", "8f", 0.098, 0.139, 0.6276], ["Si", "4e", 0, 0.0128, 0.25], ["Si", "4e", 0, 0.2711, 0.25], ["Si", "4e", 0, 0.7126, 0.25], ["Si", "8f", 0.1654, 0.402, 0.1668]], "relaxed_in": "r²SCAN", "starting_structure": "a calculated one from the Materials Project"}, "ground_state": {"method": "r²SCAN", "program": "dft", "energy_above_hull_meV_per_atom": 0}, "notes_on_the_results": {"notes": ["By their coarse meshes of k-points, the list's energies can be several meV off.", "The magnetic order is undecided, since the lowest states are too close to rank with confidence. One of them has a net moment of 0.6 μB per formula unit, and the values are for another. Spins are parallel out to 5.40 Å, and opposed in all of the Co1–Co1 pairs at 7.23 Å and in all at 7.35 Å. The spins form alternating (010) layers, 5.6 Å apart.", "This is the lowest state found from ten collinear starts. The list's distances and energies, per magnetic atom, are from rougher runs with fewer k-points, on the structure relaxed from parallel spins. With the full k-points, and relaxed only where that promised a gain, this state lies 3.8 meV per magnetic atom below parallel spins. Relaxing this order promised next to no gain, so its structure is the one to which the parallel start relaxed. The list leaves out further states, from +36 up. The atoms that count as magnetic here are 1/3 of the Co."]}}